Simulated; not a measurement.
{"formula": "Na5SnP3", "space_group": "P2_1/c", "property": "Mössbauer parameters", "of": {"nucleus": "119Sn"}, "method": {"name": "r²SCAN", "program": "dft", "known_error": "In our tests its isomer shifts missed 27 measured ones by 0.12 mm/s on average, and its splittings were typically a quarter off, and too large for tin(II)."}, "notes": ["The parameters are for atoms at rest. Velocities are for the γ ray of 23.87 keV. The splitting has the sign of eQVzz, for the excited level's tabulated quadrupole moment Q of −132 mb (Stone, IAEA, INDC(NDS)-0833, 2021).", "The isomer shift is against CaSnO₃ or SnO₂, from the density at the nucleus by a straight line that is fitted to the measured shifts of 27 sites. How well it ranks similar crystals hasn't been tested.", "Spin–orbit coupling is left out, which can move the gradients at and beside Sn. In our tests it moved some heavy elements' by next to nothing, and Bi's in Bi₂Se₃ by over half.", "The remaining notes are on the crystal's structure and ground state.", "The gap in r²SCAN is typically 20 to 30% too narrow, by our tests."], "values": {"sites": {"Sn": {"isomer_shift_mm_per_s": 1.54, "quadrupole_splitting_mm_per_s": 0.66, "Vzz_1e21_V_per_m2": -7.26, "asymmetry": 0.77, "Vzz_axis": "at 29° to its shortest bond (to P)"}}}, "structure": {"cell": {"a": 8.275, "b": 7.417, "c": 15.613, "beta": 121.54}, "sites": [["Na", "4e", 0.0037, 0.1611, 0.0817], ["Na", "4e", 0.092, 0.0028, 0.761], ["Na", "4e", 0.2545, 0.5202, 0.0887], ["Na", "4e", 0.3158, 0.6437, 0.7426], ["Na", "4e", 0.41, 0.0383, 0.0883], ["Sn", "4e", 0.3374, 0.1468, 0.4105], ["P", "4e", 0.0604, 0.2334, 0.9175], ["P", "4e", 0.3368, 0.703, 0.9295], ["P", "4e", 0.3597, 0.2441, 0.2633]], "relaxed_in": "r²SCAN", "starting_structure": "a measured one from the Crystallography Open Database"}, "ground_state": {"method": "r²SCAN", "program": "dft", "energy_above_hull_meV_per_atom": 0, "magnetic_order": "none"}, "notes_on_the_results": {"notes": ["By Löwdin's projections, Sn's valence shell holds 1.24 s and 2.38 p electrons, of which the p orbital along the axis of Vzz holds 0.82 electrons, and the two across it 0.78 each on average. These counts move charge from anions to cations, so they compare only between sites with like neighbours, and to about 0.03 electron. In our tests an imbalance of under 0.2 electron followed the gradient poorly. In a few test crystals an s electron was worth about +3.6 mm/s of shift, and a p electron −0.4."]}, "run_times": {"this_property": ["r²SCAN single point with electric field gradients (36 atoms, 48 k-points): 17 s on 16 vCPUs (AMD EPYC).", "r²SCAN single point (36 atoms, 48 k-points): 25 s on 16 vCPUs (AMD EPYC).", "Together these used 11 vCPU-minutes."]}}